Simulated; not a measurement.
{"formula": "CePO4", "space_group": "P2_1/c", "property": "relaxed structure and ground state", "method": {"name": "B3LYP", "program": "dft", "in_general": "The crystal is relaxed with density functional theory in a plane-wave PAW code, using B3LYP, a hybrid functional that was fitted to molecules, with a fifth of exact exchange, with spin. DFT starts from a learned potential's guess (PET-MAD or PET-OMat) where that lies near the starting structure, and from the starting structure too where the guess goes far. A few collinear magnetic orders are tried wherever a moment survives, and the relaxation keeps the starting symmetry unless such an order lowers it. All this is at 0 K, for perfectly ordered crystals, without zero-point energy, spin–orbit coupling, a Hubbard U or long-range dispersion forces. Here r²SCAN relaxes each crystal first and searches its magnetic orders. B3LYP then relaxes it again on a coarser k-mesh, and its energy is corrected to the usual mesh by the change that r²SCAN shows between the two. In HSE06, where we tested it, that leaves an error of about 2 meV per atom in an insulator, and up to 20 in a metal. Where both functionals give a crystal no moments and a gap of over 0.15 eV, and r²SCAN shows that the coarser mesh displaces its structure, that is corrected in the same way.", "caveats": ["Elemental Ce has several states of the f electrons in B3LYP, and we haven't checked that the lowest is found. So a formation energy is less sure than usual."]}, "notes": ["Ce's 4f electrons are in the valence. Functionals often place such levels poorly, and we haven't tested B3LYP on them.", "Elemental Ce has several states of the f electrons in B3LYP, and we haven't checked that the lowest is found. So a formation energy is less sure than usual."], "values": {"volume_Å3_per_atom": 12.98, "density_g_per_cm3": 5.01, "formation_energy_eV_per_atom": -3.262, "band_gap_eV": 4.49, "least_direct_gap_eV": 4.49, "magnetic_order": "ferromagnetic", "net_spin_moment_μB_per_formula_unit": 1.0, "largest_atomic_spin_moment_μB": 0.95}, "structure": {"cell": {"a": 6.539, "b": 7.109, "c": 8.274, "beta": 125.89}, "sites": [["Ce", "4e", 0.1898, 0.1576, 0.2868], ["P", "4e", 0.3052, 0.6605, 0.1957], ["O", "4e", 0.1174, 0.6724, 0.618], ["O", "4e", 0.1887, 0.506, 0.2486], ["O", "4e", 0.3348, 0.6009, 0.0313], ["O", "4e", 0.4245, 0.2112, 0.1288]], "relaxed_in": "B3LYP", "starting_structure": "a measured one from the Crystallography Open Database", "before_relaxation": {"space_group": "P2_1/c", "cell": {"a": 6.465, "b": 7.016, "c": 8.215, "beta": 126.52}, "sites": [["Ce", "4e", 0.1817, 0.1591, 0.2818], ["P", "4e", 0.3077, 0.6635, 0.1953], ["O", "4e", 0.1171, 0.668, 0.6189], ["O", "4e", 0.195, 0.5055, 0.2492], ["O", "4e", 0.3297, 0.6054, 0.0255], ["O", "4e", 0.416, 0.2164, 0.1268]]}}, "measured": ["Measured at an unlisted temperature: a = 6.465 Å, b = 7.016 Å, c = 8.215 Å and β = 126.52° (Ni et al., American Mineralogist 80, 21, 1995; COD 9001648). The relaxed volume is 4.1% larger. In the measured cell, the relaxed fractional coordinates put every atom within 0.06 Å of its measured place."], "notes_on_the_results": {"notes": ["Relaxed CePO₄: space group P2_1/c, 24 atoms in the primitive cell, 12.98 Å³ per atom, 5.01 g/cm³", "Neighbours: Ce has 9 O at 2.47 to 2.82 Å [1 more O at 3.33 Å]. P has 4 O (1 at 1.53, 2 at 1.54 and 1 at 1.55 Å). O1 has 1 P at 1.55 Å and 3 Ce (1 at 2.63, 1 at 2.72 and 1 at 2.82 Å). O2 has 1 P at 1.54 Å and 2 Ce at 2.50 and 2.55 Å. O3 has 1 P at 1.54 Å and 2 Ce at 2.47 and 2.57 Å. O4 has 1 P at 1.53 Å and 2 Ce at 2.48 and 2.56 Å.", "Formation energy: −3.262 eV per atom, from double hcp Ce (space group P6_3/mmc, ferromagnetic in the lowest state that our search found in B3LYP; B3LYP puts this form 18 meV per atom lower than fcc Ce), black P (space group Cmce; measured enthalpies usually start from red P or else from white P, which lies higher) and O₂ molecules.", "Magnetism: undecided, since B3LYP can't rank its best parallel and opposed orders. The results here are for the one that is ferromagnetic, with a net moment of 1.00 μB per formula unit (μ₀M = 0.150 T). The moments within atomic spheres, whose radii are about 0.4 of each atom's shortest bond and so grow with it, are Ce 0.95 μB. r²SCAN searched the magnetic orders from 14 collinear starts, and its best with opposed spins was then relaxed in B3LYP too. In B3LYP that lies within 0.1 meV per Ce of parallel spins, which is too little to rank them. r²SCAN favours opposed spins, so an order that wasn't run in B3LYP may lie lower than either. So that difference isn't given as the energy between orders. In r²SCAN itself, the best order with opposed spins lies 1.2 meV per Ce below parallel spins.", "r²SCAN had relaxed the crystal to 12.59 Å³ per atom.", "Band gap (B3LYP): 4.49 eV, direct, at the zone-boundary point k = (0.5, 0, 0). Both edges belong to the majority spin. The valence bands are as high at the zone-boundary point k = (0.5, 0.5, 0), to within 0.01 eV. On this structure r²SCAN's gap is 0.97 eV, and direct. Here k is in the reciprocal axes of the conventional cell."]}, "run_times": {"this_calculation": ["The learned potential PET-MAD, first guess at the structure, which DFT may not use (24 atoms): 14 s on 4 vCPUs (AMD EPYC).", "r²SCAN single point, 23 runs (spin-polarised): from 18 s (24 atoms, 40 k-points, light settings) to 17 min (24 atoms, 126 k-points) on 16 vCPUs, summing to 61 min.", "r²SCAN single point, 2 runs (24 atoms): 53 s (40 k-points, light settings) and 2.7 min (24 k-points, spin-polarised) on 4 vCPUs (Intel Xeon).", "r²SCAN relaxation, with its SCF unconverged (24 atoms, 60 k-points, spin-polarised): 1.7 min on 16 vCPUs (AMD EPYC).", "r²SCAN relaxation (24 atoms, 60 k-points, spin-polarised, 7 steps): 6.3 min on 16 vCPUs (AMD EPYC).", "r²SCAN single point, with its SCF unconverged (24 atoms, 126 k-points, spin-polarised): 13 min on 16 vCPUs (Intel Xeon).", "B3LYP single point, 3 runs (24 atoms, 24 k-points, spin-polarised): 5.0 to 10 min each on 16 vCPUs (AMD EPYC), summing to 21 min.", "B3LYP single point, 2 runs (48 atoms, 12 k-points, spin-polarised): 20 to 25 min each on 32 vCPUs (Intel Xeon).", "PBEsol+U single point, 4 runs (spin-polarised): from 22 s (24 atoms, 8 k-points) to 3.9 min (48 atoms, 4 k-points) on 4 vCPUs (AMD EPYC), summing to 7.0 min.", "PBEsol+U search for the lowest filling of the orbitals, 2 runs (spin-polarised, light settings): 99 s (24 atoms, 8 k-points) and 8.4 min (48 atoms, 4 k-points) on 4 vCPUs (AMD EPYC).", "B3LYP relaxation (24 atoms, 24 k-points, spin-polarised, 8 steps): 72 min on 16 vCPUs (Intel Xeon).", "B3LYP relaxation (48 atoms, 12 k-points, spin-polarised, 8 steps): 2.5 h on 32 vCPUs (Intel Xeon).", "r²SCAN single point with band energies, 2 runs (24 atoms, 126 k-points, spin-polarised): 2.5 min (bands at 14 k-points) and 5.8 min (bands at 122 k-points) on 16 vCPUs (AMD EPYC).", "B3LYP single point with band energies (24 atoms, 24 k-points, bands at 2 k-points, spin-polarised): 5.5 min on 16 vCPUs (AMD EPYC).", "Together these used 155 vCPU-hours."]}}